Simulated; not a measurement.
{"material": "amorphous SiO₂/largely crystalline HfO₂ with an oxide layer of 50% Dy and 50% W", "family": "dipole layers between amorphous silica and largely crystalline hafnia", "design": {"dopant": "Dy", "codopant": "W", "share": 50}, "added_cations_1e14_per_cm2": {"Dy": 3.63, "W": 3.63}, "method": "Learned potentials made this structure. NEP89 quenched the two films, and PET-MAD relaxed them, and then, with every mass set to 25 u, melted the middle of the stack at 5000 K, held it at 3200 K for 4.5 ps, cooled it to 1400 K in 9 ps and then to 100 K, and relaxed it. r²SCAN in our DFT code at 500 eV (PAW, Γ point, dipole correction) then relaxed it for up to 12 steps, towards 0.12 eV/Å. Atoms tagged 0 stayed where the potentials put them, and those tagged 2 moved as one body. The undoped stacks' and crystalline oxides' values were calculated beforehand in our DFT code, with the same PAW files. A threshold shift is the vacuum step of a blank, which is the same stack with a layer of HfO₂, less this stack's. The learned potential is poor for open 4f shells, so it melted Y in place of Dy, and only the DFT relaxation tells the two apart. There Dy is trivalent, with its 4f electrons held in the core, so their levels are left out of the gap.", "check_against_measurements": "This method missed its check: for six elements, differences between mean shifts were 0.32 V off, where 0.25 was allowed and predicting no change gives 0.44. That supports a large change's direction, and not its size. The other quantities are unchecked. Measured with Dy alone, in other stacks: about −0.25 V from a 1 nm cap, of which an unknown share reached the interface (Van Elshocht et al., Journal of Vacuum Science and Technology B 27, 209, 2009). No measured shift was compared for W.", "limits": "There is no silicon channel, gate metal or fixed charge, and the layer was put at the interface by hand. The potentials have no explicit long-range electrostatics. PET-MAD's energies favour large dipoles more than r²SCAN's do, so it probably exaggerates differences between layers. The slab's free faces can set its gap. The melt's height is fixed by an assumed volume for each oxide, which the added thickness mostly repeats.", "note": "This is one small glass. Its step scatters from glass to glass by 0.6 to 1.2 V, depending on the layer, so only the mean of many is a prediction. A state's shares are as our DFT code divides it among the atoms, and another division would give other shares.", "caution": "Some of these results are doubtful; see the notes after them.", "zero_of_the_shifts": "The blank only adds HfO₂ to HfO₂, which should shift nothing, yet its vacuum step lies 0.26 ± 0.05 V from that of the stack with no layer, for an unknown cause. So the zero of these shifts is unsure by about that much, and those from the blank were mostly more negative than the measured ones.", "threshold_shift_of_all_cells_V": {"mean": -0.297, "standard_error": 0.073, "cells": 128, "mean_from_the_stack_with_no_layer": -0.032}, "r2SCAN": {"vacuum_step_hafnia_less_silica_eV": -1.703, "slab_gap_eV": 3.194, "highest_filled_state_shares": {"O": 0.95, "Si": 0.03, "Hf": 0.0, "Dy": 0.02, "W": 0.0}, "lowest_empty_state_shares": {"O": 0.42, "Si": 0.0, "Hf": 0.03, "Dy": 0.0, "W": 0.55}, "threshold_shift_V": 0.043, "largest_force_left_eV_per_angstrom": 0.27, "dopants": {"Dy": {"effective_coordination_number": 5.23, "oxygen_bond_angstrom": 2.233, "share_of_its_oxygens_on_Si": 0.21, "share_of_its_oxygens_on_Hf": 0.42}, "W": {"effective_coordination_number": 4.38, "oxygen_bond_angstrom": 1.818, "share_of_its_oxygens_on_Si": 0.17, "share_of_its_oxygens_on_Hf": 0.33}}, "Si_O_Si_bridges": 44, "oxygens_on_one_Si": 8, "O_O_bonds": 0}, "structure_from_the_learned_potentials": {"cell_angstrom": [10.5, 10.5, 30.0], "elements": "O O O O O O Si O O O O Si O Si O O O O O O Si Si O O O Si O O Si Si O O Si O O O Si Si O O O Si O Si O Si O O O O O Si Si Si O O Si Si O Si O Si O Si O O O Si O O O Si O Hf Hf O O Hf O Hf Hf O O Hf O O Hf O O O O O Hf Hf Hf O O O O O O Hf O Hf O O O Hf O Hf O Hf Hf Hf O O Hf O O O O O O Hf O O O O O O O O Hf O O O Hf Hf O O Hf Hf O O O O O Dy O W W W W O O O O O O O Dy O Dy Dy O O O O O O", "tags": "01110010100100101010101110010100001011001011010001100111001001001101110112221122112222222111111122212222122211122111112121111222112112212122211111111111111111111111111111", "positions_angstrom": [[5.513, 0.102, 5.576], [9.455, 0.687, 9.835], [0.133, 5.764, 12.166], [6.542, 7.156, 10.232], [1.048, 9.253, 6.339], [4.401, 6.578, 8.464], [4.318, 3.635, 9.68], [0.268, 1.223, 5.534], [4.049, 0.899, 15.123], [9.171, 1.807, 7.52], [7.974, 6.078, 5.406], [3.856, 0.337, 13.648], [6.774, 4.021, 6.385], [9.333, 6.546, 8.148], [6.211, 8.02, 12.712], [2.059, 8.61, 8.653], [8.273, 9.041, 10.95], [5.366, 3.629, 8.466], [9.485, 6.383, 9.752], [2.837, 3.448, 9.026], [5.266, 7.612, 9.38], [8.251, 4.642, 6.185], [4.235, 4.972, 10.61], [8.313, 6.731, 12.096], [6.904, 2.361, 11.686], [6.03, 10.327, 8.59], [4.247, 4.987, 6.422], [6.219, 0.335, 10.13], [10.263, 1.562, 8.673], [2.599, 8.211, 10.148], [8.074, 7.434, 7.593], [4.642, 2.486, 6.167], [9.298, 1.867, 5.9], [9.106, 3.44, 5.463], [0.04, 10.366, 12.011], [2.879, 0.58, 6.074], [5.686, 1.4, 11.268], [2.865, 5.428, 11.397], [4.71, 0.629, 8.049], [7.489, 8.835, 5.479], [2.387, 0.687, 13.048], [4.408, 0.924, 6.459], [2.204, 6.7, 10.595], [1.582, 0.258, 11.708], [7.22, 0.104, 7.536], [7.463, 3.738, 12.331], [5.75, 8.758, 8.352], [9.016, 5.047, 7.574], [2.831, 7.26, 6.518], [1.758, 1.498, 10.694], [2.124, 9.373, 11.134], [1.318, 0.357, 6.455], [1.547, 7.996, 7.245], [1.677, 3.012, 10.098], [3.165, 5.752, 12.963], [1.883, 4.089, 11.302], [7.268, 7.373, 6.16], [4.265, 6.544, 6.842], [5.02, 0.637, 12.556], [5.257, 3.793, 6.854], [1.049, 0.831, 7.992], [9.319, 5.771, 11.271], [5.643, 7.14, 6.2], [7.098, 10.354, 5.924], [4.552, 2.349, 10.63], [4.199, 8.305, 10.357], [0.276, 7.023, 7.528], [9.118, 10.394, 11.213], [5.762, 2.023, 16.966], [0.258, 2.975, 9.319], [8.124, 0.929, 5.262], [7.289, 7.833, 11.543], [3.696, 10.285, 18.98], [0.411, 1.925, 24.307], [0.412, 7.18, 24.305], [5.664, 3.078, 24.729], [2.803, 9.404, 16.759], [5.664, 3.599, 19.444], [9.165, 8.329, 24.73], [9.162, 9.765, 23.201], [0.366, 1.022, 20.534], [9.1, 2.145, 20.764], [2.156, 8.327, 24.731], [7.411, 7.181, 24.31], [7.411, 0.676, 22.721], [3.91, 0.675, 22.718], [2.161, 4.514, 23.208], [5.662, 8.329, 24.738], [9.162, 5.887, 24.679], [5.776, 9.967, 17.421], [4.147, 2.244, 18.941], [3.922, 7.736, 19.037], [3.906, 0.976, 17.159], [2.132, 8.815, 19.409], [7.421, 1.009, 20.67], [5.66, 4.792, 21.09], [7.415, 3.402, 22.914], [3.911, 5.927, 22.723], [0.414, 5.918, 22.726], [5.692, 2.118, 20.905], [0.413, 3.392, 22.916], [3.911, 7.178, 24.31], [5.658, 0.638, 24.675], [2.16, 9.762, 23.2], [0.291, 4.869, 19.015], [0.411, 8.642, 22.907], [2.164, 5.885, 24.68], [5.663, 4.518, 23.204], [8.896, 3.717, 16.989], [3.884, 0.987, 20.618], [9.136, 10.064, 21.066], [5.661, 9.766, 23.206], [9.165, 4.516, 23.207], [5.669, 8.782, 19.311], [7.536, 10.234, 19.061], [4.074, 4.854, 19.045], [0.452, 6.142, 20.572], [5.632, 10.032, 20.936], [2.159, 3.074, 24.736], [7.005, 5.216, 15.354], [3.912, 3.4, 22.919], [2.168, 7.344, 20.808], [0.409, 10.098, 19.124], [3.898, 6.195, 20.568], [5.674, 7.3, 20.789], [9.16, 0.635, 24.674], [3.912, 8.649, 22.921], [0.411, 0.668, 22.722], [8.279, 3.465, 13.783], [9.153, 4.804, 21.017], [7.41, 5.928, 22.726], [2.166, 4.841, 21.005], [9.146, 3.653, 19.248], [9.162, 3.077, 24.734], [5.66, 5.887, 24.678], [0.408, 7.636, 19.028], [7.412, 1.932, 24.303], [9.236, 8.763, 19.492], [7.41, 8.649, 22.919], [2.16, 0.633, 24.672], [3.91, 1.928, 24.304], [7.418, 6.218, 20.601], [2.196, 10.016, 21.059], [2.133, 2.033, 20.676], [8.875, 0.862, 17.194], [9.186, 7.328, 20.885], [8.723, 8.844, 14.363], [0.979, 5.459, 14.006], [8.568, 4.31, 11.276], [8.65, 4.522, 15.321], [7.092, 0.827, 17.381], [3.088, 8.288, 15.384], [8.588, 0.036, 14.274], [0.149, 3.734, 15.052], [7.306, 2.215, 18.879], [1.614, 7.401, 15.052], [7.347, 4.803, 19.128], [3.695, 9.166, 13.899], [10.13, 0.691, 14.84], [8.256, 0.501, 12.51], [5.51, 6.269, 13.743], [6.232, 4.679, 12.666], [2.179, 3.516, 19.058], [0.176, 2.101, 16.493], [0.186, 2.315, 18.837], [9.514, 6.026, 15.04], [7.456, 7.727, 19.052], [2.29, 2.097, 17.103], [4.336, 7.083, 15.66], [7.219, 0.516, 15.384]]}, "structure_after_r2SCAN": {"cell_angstrom": [10.5, 10.5, 30.0], "elements": "O O O O O O Si O O O O Si O Si O O O O O O Si Si O O O Si O O Si Si O O Si O O O Si Si O O O Si O Si O Si O O O O O Si Si Si O O Si Si O Si O Si O Si O O O Si O O O Si O Hf Hf O O Hf O Hf Hf O O Hf O O Hf O O O O O Hf Hf Hf O O O O O O Hf O Hf O O O Hf O Hf O Hf Hf Hf O O Hf O O O O O O Hf O O O O O O O O Hf O O O Hf Hf O O Hf Hf O O O O O Dy O W W W W O O O O O O O Dy O Dy Dy O O O O O O", "tags": "01110010100100101010101110010100001011001011010001100111001001001101110112221122112222222111111122212222122211122111112121111222112112212122211111111111111111111111111111", "positions_angstrom": [[5.513, 0.102, 5.576], [9.472, 0.657, 9.797], [0.122, 5.681, 12.01], [6.54, 7.155, 10.237], [1.048, 9.253, 6.339], [4.401, 6.578, 8.464], [4.318, 3.623, 9.663], [0.268, 1.223, 5.534], [4.01, 1.235, 14.981], [9.171, 1.807, 7.52], [7.974, 6.078, 5.406], [3.88, 0.448, 13.604], [6.774, 4.021, 6.385], [9.333, 6.546, 8.148], [6.227, 8.086, 12.695], [2.059, 8.61, 8.653], [8.268, 9.054, 10.933], [5.366, 3.629, 8.466], [9.468, 6.472, 9.735], [2.837, 3.448, 9.026], [5.269, 7.611, 9.377], [8.251, 4.642, 6.185], [4.27, 4.965, 10.574], [8.346, 6.778, 12.092], [6.843, 2.459, 11.69], [6.03, 10.327, 8.59], [4.247, 4.987, 6.422], [6.255, 0.361, 10.119], [10.263, 1.562, 8.673], [2.596, 8.18, 10.13], [8.074, 7.434, 7.593], [4.642, 2.486, 6.167], [9.298, 1.867, 5.9], [9.106, 3.44, 5.463], [0.032, 10.355, 12.001], [2.879, 0.58, 6.074], [5.698, 1.432, 11.235], [2.896, 5.41, 11.332], [4.71, 0.629, 8.049], [7.489, 8.835, 5.479], [2.386, 0.645, 13.016], [4.408, 0.924, 6.459], [2.21, 6.652, 10.511], [1.583, 0.212, 11.682], [7.22, 0.104, 7.536], [7.371, 3.884, 12.242], [5.75, 8.758, 8.352], [9.016, 5.047, 7.574], [2.831, 7.26, 6.518], [1.782, 1.443, 10.662], [2.087, 9.289, 11.163], [1.318, 0.357, 6.455], [1.547, 7.996, 7.245], [1.697, 2.977, 10.106], [3.183, 5.834, 12.878], [1.954, 4.041, 11.318], [7.268, 7.373, 6.16], [4.265, 6.544, 6.842], [5.045, 0.662, 12.514], [5.257, 3.793, 6.854], [1.049, 0.831, 7.992], [9.271, 5.797, 11.199], [5.643, 7.14, 6.2], [7.098, 10.354, 5.924], [4.529, 2.328, 10.598], [4.194, 8.298, 10.356], [0.276, 7.023, 7.528], [9.127, 10.39, 11.172], [5.917, 2.788, 16.551], [0.261, 2.959, 9.355], [8.124, 0.929, 5.262], [7.294, 7.853, 11.532], [3.647, 11.146, 18.521], [0.543, 2.729, 23.952], [0.544, 7.984, 23.95], [5.796, 3.882, 24.374], [2.522, 9.385, 16.771], [5.804, 4.39, 19.129], [9.298, 9.133, 24.375], [9.295, 10.569, 22.846], [0.52, 1.763, 20.192], [9.226, 2.912, 20.418], [2.289, 9.131, 24.376], [7.543, 7.985, 23.955], [7.543, 1.48, 22.366], [4.043, 1.479, 22.364], [2.294, 5.318, 22.854], [5.794, 9.133, 24.383], [9.294, 6.691, 24.324], [5.837, 10.766, 17.183], [4.3, 3.056, 18.623], [4.125, 8.544, 18.76], [4.083, 1.847, 16.879], [2.243, 9.563, 18.97], [7.541, 1.784, 20.335], [5.808, 5.589, 20.747], [7.547, 4.206, 22.559], [4.044, 6.731, 22.368], [0.547, 6.722, 22.371], [5.824, 2.908, 20.583], [0.545, 4.196, 22.561], [4.043, 7.982, 23.955], [5.791, 1.442, 24.32], [2.293, 10.567, 22.845], [0.422, 5.625, 18.668], [0.544, 9.446, 22.552], [2.297, 6.689, 24.325], [5.795, 5.322, 22.849], [8.982, 4.206, 16.779], [3.981, 1.754, 20.26], [9.29, 10.843, 20.71], [5.793, 10.57, 22.851], [9.298, 5.32, 22.852], [5.875, 9.499, 19.038], [7.624, 10.941, 18.78], [4.221, 5.651, 18.717], [0.588, 6.927, 20.218], [5.713, 10.825, 20.584], [2.292, 3.878, 24.382], [7.017, 5.562, 15.178], [4.044, 4.205, 22.564], [2.296, 8.119, 20.412], [0.535, 10.873, 18.74], [4.04, 6.996, 20.23], [5.859, 8.077, 20.506], [9.293, 1.439, 24.319], [4.045, 9.453, 22.566], [0.543, 1.472, 22.367], [8.267, 3.719, 13.651], [9.299, 5.593, 20.679], [7.543, 6.732, 22.371], [2.302, 5.632, 20.656], [9.311, 4.397, 18.93], [9.294, 3.881, 24.379], [5.792, 6.691, 24.323], [0.502, 8.385, 18.678], [7.544, 2.736, 23.948], [9.371, 9.53, 19.134], [7.543, 9.453, 22.564], [2.292, 1.437, 24.317], [4.043, 2.732, 23.95], [7.588, 6.973, 20.256], [2.327, 10.807, 20.684], [2.269, 2.834, 20.334], [8.976, 1.378, 16.945], [9.321, 8.123, 20.553], [8.757, 9.284, 14.572], [1.038, 5.696, 13.833], [8.422, 4.405, 11.109], [8.67, 4.89, 15.089], [7.194, 1.544, 17.079], [2.983, 8.406, 15.358], [8.691, 0.433, 14.18], [0.13, 4.049, 14.823], [7.39, 2.917, 18.534], [1.511, 7.717, 14.722], [7.51, 5.53, 18.795], [3.867, 9.328, 14.048], [10.253, 1.127, 14.628], [8.275, 0.617, 12.389], [5.418, 6.391, 13.715], [6.144, 4.823, 12.592], [2.314, 4.312, 18.72], [0.326, 2.539, 16.294], [0.348, 3.051, 18.524], [9.544, 6.365, 14.758], [7.61, 8.44, 18.696], [2.445, 2.93, 16.755], [4.078, 7.062, 15.649], [7.298, 1.153, 15.121]]}, "notes_on_the_results": {"known_limit": "Where our DFT code holds a lanthanide's 4f shell in the core, it uses pslibrary's PAW files with an added f projector. That projector was set by agreement with VASP, so a repeat in VASP isn't wholly independent. "}, "run_times": ["melt and quench of 2 cells with the learned potential PET-MAD, 64 runs (170 atoms): 2,054 to 5,430 s each on 4 vCPUs (AMD EPYC, Intel Xeon).", "r²SCAN relaxation in our DFT code, 128 runs (170 atoms): 115 to 960 s each on 16 vCPUs (AMD EPYC, Intel Xeon).", "HSE06 single point in our DFT code, 4 runs (170 atoms): 704 to 1,156 s each on 16 vCPUs (AMD EPYC, Intel Xeon)."]}